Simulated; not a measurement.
{"material": "V(110) on ZrO₂(110) (polar orthorhombic hafnia structure)", "family": "metal films on oxides and halides", "design": {"metal": "V(110)", "substrate": "o-ZrO2(110)"}, "interface": "V(110) on ZrO₂(110) (polar orthorhombic hafnia structure)", "metal_structure": "bcc", "model": "A clean film on a clean face, at 0 K. It is strained to a common cell with at least six of its atoms to a layer, and never to a smaller one or a multiple of that, even where the two lattices match, so it usually meets the face at many different sites. The work of adhesion is the work to part them, or twice the metal's surface energy if that is less. The contact angle follows from it by the Young–Dupré equation.", "method": "r²SCAN+rVV10 with PAW at 450 eV, in the DFT code. The learned potential PET-MAD searched for the face's reconstruction and the film's placing, and DFT relaxed the lowest that it found, with the ceramic's lower half held and the film's outer layers rigid. There is no dipole correction. Each material's crystal and surface energy, and an insulator's band edges, were calculated once beforehand, and aren't among this design's timed runs.", "check_against_measurements": {"summary": "The work of adhesion was compared with published wetting, mostly read at second hand (Harding 1970, Ogino 1973, Li 1992, Gladkikh 2015, and others). Nearly all is of liquid drops, whose works were divided by 0.78, the median ratio of the liquids' measured tensions to the calculated surface energies. On 46 pairs, changes were 0.73 J/m² off, against 0.84 for predicting none, but changes of substrate alone were no better than predicting none, and Fe, Co and Ni on silica came out about 1 J/m² too low. So the least change is supported only for a change of metal. A single contact angle, fitted to all pairs, does better, at 0.60. Pairs that reacted in the laboratory were left out, though some are allowed here, such as Ti on MgO. The angle was not scored, and the height and the barrier are unchecked. Three pairs that were found later, on Y₂O₃ and BaTiO₃, were missed by 0.4 to 0.6 J/m², and leave those figures nearly as they are. Only 16 of the listed crystals were compared, so the rest are unchecked, as are films of Sb, Bi and compounds.", "properties": {"work of adhesion": {"bar": "missed, with an error in a change of 0.73 J/m² where at most 0.45 was allowed, and 73% of signs right where 80% were needed", "least_change_taken_as_resolved": "0.8 J/m²"}}, "failed": {"a work of adhesion's change between two substrates": "an error in a change of 0.68 J/m², against a bar of 0.45 and 0.60 for predicting no change"}}, "work_of_adhesion_J_per_m2": 2.53, "work_to_part_J_per_m2": 2.53, "work_to_part_before_sides_relax_J_per_m2": 3.78, "work_to_part_by_PET_MAD_J_per_m2": 2.34, "given_back_as_sides_relax_J_per_m2": {"film": 0.27, "ceramic": 0.99}, "contact_angle_degrees": 98, "metal_surface_energy_J_per_m2": 2.92, "ceramic_surface_energy_mean_of_both_faces_J_per_m2": 1.87, "first_layer_above_highest_ceramic_atom_angstrom": 1.21, "first_layer_to_nearest_ceramic_atom": {"V–O": {"least_angstrom": 1.97, "mean_angstrom": 2.21, "film_atoms": 6, "film_atoms_near_the_least": 5, "near_means_within_angstrom": 0.35}, "V–Zr": {"least_angstrom": 2.72, "mean_angstrom": 3.1, "film_atoms": 6, "film_atoms_near_the_least": 2, "near_means_within_angstrom": 0.35}}, "in_the_top_angstrom_of_a_cell_of_the_bare_face": "4 O and 2 Zr", "area_angstrom2": 37.2, "film_principal_strains": [0.0025, -0.0136], "angle_as_laid_between_film_shortest_in_plane_bond_and_face_shortest_repeat_degrees": 0.0, "k_mesh": [5, 4, 1], "electron_barrier_with_HSE06_edges_eV": 1.14, "ceramic_HSE06_gap_on_its_mesh_eV": 5.52, "barrier_range_over_the_middle_atoms_eV": 0.91, "barrier_definition": "The bulk's HSE06 conduction edge, lined up on the electrostatic potential at the slab's middle atoms, less the slab's r²SCAN+rVV10 Fermi level. The range is the span of those atoms' line-ups. That span is between single sites of a thin, relaxed slab, and isn't the mean's error. In 173 test designs the innermost atoms alone moved the mean by at most about 0.25 eV.", "bulk_HSE06_and_r2SCAN_edges_seconds_on_16_CPUs": 137, "crystals": ["ZrO₂ is indexed in Pca21, with a = 5.271 Å, b = 5.061 Å, c = 5.084 Å, as DFT relaxed it. It started from the Materials Project's entry mp-556605, which PET-MAD relaxed first."], "structure_relaxed_by_PET_MAD": {"cell_angstrom": [[0.0, 5.084, 0.0], [-7.308, 0.0, 0.0], [0.0, 0.0, 29.111]], "elements": ["O", "O", "O", "Zr", "Zr", "O", "O", "Zr", "Zr", "O", "O", "O", "O", "O", "O", "Zr", "Zr", "O", "O", "Zr", "Zr", "O", "O", "O", "O", "O", "O", "Zr", "Zr", "O", "O", "Zr", "Zr", "O", "O", "O", "V", "V", "V", "V", "V", "V", "V", "V", "V", "V", "V", "V", "V", "V", "V", "V", "V", "V", "V", "V", "V", "V", "V", "V"], "positions_angstrom": [[-2.486, 1.207, 5.5], [-6.895, 3.432, 5.522], [-2.376, 3.839, 5.686], [-4.077, 0.016, 5.941], [-0.707, 5.009, 5.969], [-5.995, 0.846, 6.035], [-4.48, 3.279, 6.818], [-2.503, 2.534, 7.251], [-6.332, 2.565, 7.267], [-0.806, 1.271, 7.598], [-3.681, 0.742, 7.717], [-0.748, 3.832, 7.718], [-5.965, 1.264, 9.092], [-3.103, 3.255, 9.13], [-5.863, 3.813, 9.201], [-0.378, 0.022, 9.422], [-4.197, 5.067, 9.591], [-2.206, 0.711, 10.001], [-0.697, 3.276, 10.478], [-6.049, 2.551, 10.89], [-2.477, 2.517, 11.045], [-4.381, 1.257, 11.239], [-7.204, 0.818, 11.391], [-4.203, 3.776, 11.338], [-2.359, 1.268, 13.006], [-6.498, 3.406, 12.749], [-2.003, 3.832, 12.85], [-3.932, -0.066, 12.939], [-0.367, 5.111, 13.226], [-5.604, 0.779, 13.71], [-4.137, 3.474, 14.264], [-2.161, 2.675, 14.716], [-5.979, 2.576, 14.647], [-0.52, 1.291, 14.915], [-3.554, 1.525, 16.012], [-0.358, 3.807, 15.026], [-2.669, 5.36, 17.221], [-2.656, 7.903, 17.444], [-5.056, 6.972, 17.278], [-7.569, 6.205, 16.94], [-5.15, 4.361, 17.388], [-7.609, 8.758, 17.006], [-1.451, 4.487, 19.332], [-1.436, 7.008, 19.323], [-3.91, 6.153, 19.357], [-6.36, 5.301, 19.295], [-3.92, 8.713, 19.383], [-6.365, 7.861, 19.315], [-2.692, 5.319, 21.506], [-2.692, 7.861, 21.506], [-5.127, 7.014, 21.506], [-7.563, 6.166, 21.506], [-5.127, 4.471, 21.506], [-7.563, 8.708, 21.506], [-1.474, 4.472, 23.61], [-1.474, 7.014, 23.61], [-3.909, 6.166, 23.61], [-6.345, 5.319, 23.61], [-3.909, 8.708, 23.61], [-6.345, 7.861, 23.61]]}, "structure_relaxed_by_DFT": {"cell_angstrom": [[0.0, 5.084, 0.0], [-7.308, 0.0, 0.0], [0.0, 0.0, 29.111]], "elements": ["O", "O", "O", "Zr", "Zr", "O", "O", "Zr", "Zr", "O", "O", "O", "O", "O", "O", "Zr", "Zr", "O", "O", "Zr", "Zr", "O", "O", "O", "O", "O", "O", "Zr", "Zr", "O", "O", "Zr", "Zr", "O", "O", "O", "V", "V", "V", "V", "V", "V", "V", "V", "V", "V", "V", "V", "V", "V", "V", "V", "V", "V", "V", "V", "V", "V", "V", "V"], "positions_angstrom": [[-2.486, 1.207, 5.5], [-6.895, 3.432, 5.522], [-2.376, 3.839, 5.686], [-4.077, 0.016, 5.941], [-0.707, 5.009, 5.969], [-5.995, 0.846, 6.035], [-4.48, 3.279, 6.818], [-2.503, 2.534, 7.251], [-6.332, 2.565, 7.267], [-0.806, 1.271, 7.598], [-3.681, 0.742, 7.717], [-0.748, 3.832, 7.718], [-5.965, 1.264, 9.092], [-3.103, 3.255, 9.13], [-5.863, 3.813, 9.201], [-0.378, 0.022, 9.422], [-4.197, 5.067, 9.591], [-2.206, 0.711, 10.001], [-0.697, 3.264, 10.444], [-6.056, 2.546, 10.911], [-2.468, 2.514, 11.086], [-4.375, 1.262, 11.23], [-7.188, 0.795, 11.37], [-4.188, 3.783, 11.328], [-2.331, 1.28, 12.972], [-6.486, 3.372, 12.739], [-1.975, 3.841, 12.833], [-3.905, -0.066, 12.94], [-0.338, 5.098, 13.247], [-5.592, 0.74, 13.702], [-4.115, 3.447, 14.194], [-2.152, 2.672, 14.716], [-5.924, 2.538, 14.658], [-0.519, 1.276, 14.902], [-3.549, 1.572, 15.979], [-0.317, 3.796, 14.997], [-2.703, 5.388, 17.224], [-2.649, 7.965, 17.386], [-5.087, 7.009, 17.266], [-7.576, 6.217, 16.919], [-5.197, 4.373, 17.36], [-7.609, 8.753, 16.97], [-1.465, 4.527, 19.283], [-1.461, 7.038, 19.287], [-3.926, 6.172, 19.343], [-6.372, 5.302, 19.264], [-3.939, 8.733, 19.347], [-6.383, 7.862, 19.288], [-2.711, 5.324, 21.391], [-2.711, 7.866, 21.391], [-5.147, 7.019, 21.391], [-7.583, 6.172, 21.391], [-5.147, 4.477, 21.391], [-7.583, 8.714, 21.391], [-1.493, 4.477, 23.495], [-1.493, 7.019, 23.495], [-3.929, 6.172, 23.495], [-6.365, 5.324, 23.495], [-3.929, 8.714, 23.495], [-6.365, 7.866, 23.495]]}, "notes_on_the_results": {"warnings": ["The ceramic's top, from which the height is taken, is at its highest O, and 1.02 Å above the bare face's. Of the atoms in its outer 1 Å, 2 of 4 O have risen by 0.13 to 1.04 Å, 2 of 2 Zr have risen by 0.14 to 0.23 Å and 1 of 4 O has sunk by 0.23 Å. The rest have kept their heights within 0.1 Å."]}, "run_times": ["search of a film's placings with PET-MAD (60 atoms): 40 s on 16 vCPUs (Intel Xeon).", "r²SCAN+rVV10 relaxation of a slab, 5 runs (24 to 60 atoms): 50 to 187 s each on 16 vCPUs (AMD EPYC, Intel Xeon).", "r²SCAN+rVV10 levels of a slab (60 atoms): 43 s on 16 vCPUs (AMD EPYC)."]}